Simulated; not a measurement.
{"formula": "Au12Zn6In", "space_group": "R-3", "property": "electric field gradients and quadrupole couplings", "method": {"name": "r²SCAN", "program": "dft", "known_error": "These runs use's own PAW data, which differ from the ground state's."}, "notes": ["The gradients are for atoms at rest. Vzz is the tensor's principal value of largest size. A coupling is the size of eQVzz/h, for the isotope's tabulated quadrupole moment Q (Stone, IAEA, INDC(NDS)-0833, 2021). A site's number counts its element's sites in the structure's order.", "Spin–orbit coupling is left out, which can move the gradients at and beside Au and In. In our tests it moved some heavy elements' by next to nothing, and Bi's in Bi₂Se₃ by over half."], "caution": "Some of these results are doubtful; see the notes after them.", "values": {"sites": {"Au1": {"Vzz_1e21_V_per_m2": 10.1, "asymmetry": 0.8, "Vzz_axis": "at 55° to its shortest bond (to Zn)", "isotope": "197Au", "quadrupole_coupling_size_MHz": 134, "highest_NQR_line_MHz": 73.8}, "Au2": {"Vzz_1e21_V_per_m2": -10.3, "asymmetry": 0.81, "Vzz_axis": "at 57° to its shortest bond (to Zn)", "isotope": "197Au", "quadrupole_coupling_size_MHz": 136, "highest_NQR_line_MHz": 74.9}, "Zn": {"Vzz_1e21_V_per_m2": -1.72, "asymmetry": 0.92, "isotope": "67Zn", "quadrupole_coupling_size_MHz": 5.08, "highest_NQR_line_MHz": 1.36}, "In": {"Vzz_1e21_V_per_m2": -1.54, "asymmetry": 0.0, "isotope": "115In", "quadrupole_coupling_size_MHz": 28.8, "highest_NQR_line_MHz": 4.8}}}, "structure": {"cell": {"a": 12.483, "c": 7.046}, "sites": [["Au", "18f", 0.0068, 0.1415, 0.3409], ["Au", "18f", 0.0593, 0.5045, 0.674], ["Zn", "18f", 0.0265, 0.7479, 0.3267], ["In", "3a", 0, 0, 0]], "relaxed_in": "r²SCAN", "starting_structure": "a calculated one from the Alexandria database"}, "ground_state": {"method": "r²SCAN", "program": "dft", "energy_above_hull_meV_per_atom": 29, "magnetic_order": "none"}, "notes_on_the_results": {"notes": ["By Löwdin's projections in the DFT code, Au1's d orbitals hold 9.76 electrons, and dxy + dx²−y² − (dxz + dyz)/2 − dz² is 0.00, with z along the axis of Vzz; Au2's d orbitals hold 9.76 electrons, and dxy + dx²−y² − (dxz + dyz)/2 − dz² is +0.01, with z along the axis of Vzz. These counts move charge from anions to cations, so they compare only between sites with like neighbours, and to about 0.03 electron. A positive imbalance makes Vzz more positive, but uneven p orbitals, which aren't counted, often outweigh it.", "The gradient at Au1 and Au2 is less sure than the known error says. Those of linear gold(I) were 11 to 38% too small, and those of square-planar gold(III) up to 1.9 mm/s off, most of all where the measured one is near zero.", "At Zn and In, a coarser mesh of k-points may change the gradient by up to a quarter, or by 0.04 × 10²¹ V/m² where it is small.", "Where the asymmetry is near 1, Vzz's sign and axis say little."]}, "run_times": {"this_property": ["r²SCAN single point with electric field gradients (19 atoms, 640 k-points): 63 s on 16 vCPUs (Intel Xeon).", "r²SCAN single point with electric field gradients on a coarser k-mesh as a check (19 atoms, 7×7×7 k-mesh): 1.9 min on 4 vCPUs (Intel Xeon).", "r²SCAN single point (19 atoms, 7×7×7 k-mesh): 27 s on 16 vCPUs (AMD EPYC).", "Together these used 32 vCPU-minutes."]}}